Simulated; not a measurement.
{"step": "Rh(CH2CHCH2)3* → Rh(CH2CHCH2)2* + CH2CHCH2*", "face": "Rh(111)", "about": "Part of a network of reactions for the thermal atomic layer deposition of Rh on itself. The slab was cut from the crystal at rev-vdW-DF2's lattice (a = 3.811 Å), and is 6.6 Å thick, with its lowest 50% of atoms held. In rev-vdW-DF2's tests of this slab with Cl, CO and an adatom, a finer k-mesh than the energies' moved an energy of adsorption by up to 0.01 eV (0.6%), a wider cell (where the site was the same) by 0.04 eV (2.1%), and more held layers by 0.06 eV (3.0%), where the percentages are of those energies' mean size. The clean slab has no moment in rev-vdW-DF2, but r²SCAN+rVV10 has a magnetic state that is 3 meV an atom lower, which isn't used.", "method": "Plane-wave PAW DFT in our DFT code. rev-vdW-DF2 made the structures and vibrations, from starts that learned potentials proposed, and r²SCAN+rVV10, optB88-vdW and RPBE are single points on those structures. optB88-vdW is close kin to rev-vdW-DF2, so their agreement shows little, and RPBE has no dispersion, so it binds large fragments too weakly. A star marks what is adsorbed. Each fragment is alone in its cell on a clean face, where a film that grows is crowded and rough. Energies are electronic, with no zero-point energy unless they say so. The slab is Rh100, with its lowest 50 atoms held, in a cell of 1.57 nm² by 27.5 Å, with a dipole correction. Its k-mesh is 2×2 shifted for structures and 3×3 for energies, which are extrapolated from a Gaussian smearing of 0.2 eV. Each energy had a search for lower electronic states. rev-vdW-DF2's also tested for a magnet, and the other methods have spin only where it found one. Wavenumbers are with the slab held still, so by the reduced mass the stretch of a bond to one of its atoms is too low, by up to about half where that atom is much the lighter. Reactants and products are each at their lowest found, and apart, from runs that aren't among those timed here. For a metal complex that any cycle doses, a whole silane, H2, O2, O3 and N2O, that is only among the forms in which it lands from the gas. Free molecules and solids were relaxed in rev-vdW-DF2 too, in cells and meshes of their own, and each method has one cutoff for them and the slab. Atoms count as bonded within 1.22 times the sum of their covalent radii plus 0.1 Å, and hollows of different stacking aren't told apart.", "search": "The learned potential PET-MAD began 32 scans, and refined the lowest, which it also tried at 24 other places. Another learned potential climbed from 32 copies of the lowest tops. A second search began from a low pose of Rh(CH2CHCH2)3* that DFT had relaxed. DFT tried 7 of the lowest paths, and a lower one may exist. Moves between sites and conformers are taken to be faster than the step. One calculator jumped between all these structures, which is the likely cause of any warning on its trajectory's energy.", "known_errors": ["Against 15 barriers of small molecules on Ru, Rh, Ir and NiAl, derived from measurements (three are those of functionals that match molecular beams, one of them RPBE), the mean absolute error was 0.41 eV (46% of the mean size) in rev-vdW-DF2, 0.50 (55%) in r²SCAN+rVV10, 0.35 (39%) in optB88-vdW and 0.16 (18%) in RPBE. On average rev-vdW-DF2 put the 7 from the gas 0.56 eV (77%) too low, the 5 splittings on the surface 0.29 eV (31%) too low and the 3 recombinations 0.28 eV (22%) too high. In rev-vdW-DF2, 29 differences between them of over 0.2 eV (0.87 on average) were 58% off, and 86% had the right sign. So rev-vdW-DF2 missed our pass mark (0.2 eV and 25%, with differences under 50% off and 85% right in sign). RPBE met it. Trends between faces are barely tested. No measured case had a halogen, a precursor or a large ligand, or was on Mo or a silicide.", "In all 26 whole reactions that were checked against tabulated enthalpies (of metal halides, carbonyls and RuO₄), all four methods put the way from the gaseous precursor to the film too far uphill, by a mean 1.6 to 1.9 eV a molecule (47% to 57% of the mean size). Their spread doesn't show this error, and how it's shared among the steps is unknown.", "A random 162 steps were searched again on PET-MAD alone, about three times as hard and from another seed. In rev-vdW-DF2 its top was over 0.1 eV lower (about 14% of a typical barrier) in 24, and that much higher in 11. Only 10 of the lower ones were converged saddles that lead to the products, and those were at most 0.5 eV lower.", "As a test of the program alone, VASP made r²SCAN+rVV10 single points on the same structures for 1099 steps of smaller fragments without spin. Its barriers differed from our DFT code's by a mean 0.004 eV (0.6% of their mean size), and by at most 0.03."], "outcome": "The top is a saddle that was converged on DFT's forces, with a negative curvature along its mode. DFT relaxations from its two sides gave the structures before and after it. Those could stop at 0.05 eV/Å, so either may be a shelf and no true minimum.", "top_above_the_reactants_eV": {"rev-vdW-DF2": 0.0, "r²SCAN+rVV10": -0.05, "optB88-vdW": 0.02, "RPBE": -0.05, "range": "0.07 eV, of values near zero (0.07 eV without RPBE)"}, "top_above_the_free_molecule_eV": {"rev-vdW-DF2": -2.86, "r²SCAN+rVV10": -3.44, "optB88-vdW": -2.82, "RPBE": -0.27, "range": "3.17 eV, 135% of their mean size (0.62 eV without RPBE)", "signs": "agree"}, "reaction_energy_eV": {"rev-vdW-DF2": -0.93, "r²SCAN+rVV10": -1.04, "optB88-vdW": -0.96, "RPBE": -1.23, "range": "0.30 eV, 29% of their mean size (0.11 eV without RPBE)", "signs": "agree"}, "rates": {"about": "By transition-state theory, at kT/h over the highest in free energy of the top and the two sides, with no tunnelling, diffusion or count of equivalent paths. Where two fragments meet, a constant is per site, and is to be multiplied by both coverages. The adsorbate's atoms vibrate harmonically on a rigid slab, with imaginary modes and those under 50 cm⁻¹ raised to that, which understates the entropy of what is loosely bound.", "°C": [200, 300, 400], "forward": {"rev-vdW-DF2_zero_point_change_to_the_top_eV": -0.02, "rev-vdW-DF2_prefactor_over_the_top_at_300_°C_per_s": "1.2e+13", "log10_rate_constant_per_s": {"rev-vdW-DF2": [13.0, 13.1, 13.1], "r²SCAN+rVV10": [13.0, 13.1, 13.1], "optB88-vdW": [13.0, 13.1, 13.1], "RPBE": [13.0, 13.1, 13.1], "range": [0.0, 0.0, 0.0], "range_without_RPBE": [0.0, 0.0, 0.0]}}, "backward": {"rev-vdW-DF2_zero_point_change_to_the_top_eV": -0.02, "rev-vdW-DF2_prefactor_over_the_top_at_300_°C_per_s": "3.2e+11", "log10_rate_constant_per_s": {"rev-vdW-DF2": [1.6, 3.3, 4.6], "r²SCAN+rVV10": [0.5, 2.4, 3.8], "optB88-vdW": [1.3, 3.1, 4.3], "RPBE": [-1.6, 0.7, 2.3], "range": [3.2, 2.6, 2.3], "range_without_RPBE": [1.1, 0.9, 0.8]}}, "from_the_gas": {"about": "Of an ideal gas that is trapped at every collision, and then either leaves or takes this step, on 15 sites a nm².", "collisions_per_site_and_s_at_10_Pa": [5400.0, 4900.0, 4500.0], "log10_chance_per_collision": {"rev-vdW-DF2": [0.0, 0.0, 0.0], "r²SCAN+rVV10": [0.0, 0.0, 0.0], "optB88-vdW": [0.0, 0.0, 0.0], "RPBE": [-3.1, -3.5, -3.8], "range": [3.1, 3.5, 3.8], "range_without_RPBE": [0.0, 0.0, 0.0]}}}, "in_rev-vdW-DF2": {"apart": {"Rh(CH2CHCH2)3*": "Rh to 3 Rh; C to 1 Rh (×3); C to 2 Rh; H to 1 Rh", "Rh(CH2CHCH2)2*": "Rh to 3 Rh; C to 1 Rh (×3)", "CH2CHCH2*": "C to 1 Rh (×3)"}, "along_the_path": {"before": {"eV_against_the_top_on_the_structures_mesh": -0.02, "parting_Rh1–C21_Å": 2.53, "bonded": "Rh to 3 Rh; C to 1 Rh (×4); C to 2 Rh; H to 1 Rh"}, "top": {"eV_against_the_top_on_the_structures_mesh": 0.0, "parting_Rh1–C21_Å": 2.63, "bonded": "Rh to 3 Rh; C to 1 Rh (×4); C to 2 Rh; H to 1 Rh"}, "after": {"eV_against_the_top_on_the_structures_mesh": -0.21, "parting_Rh1–C21_Å": 2.97, "bonded": "Rh to 3 Rh; C to 1 Rh (×4); C to 2 Rh; H to 1 Rh"}}, "at_the_top": {"bonds_to_the_slab_Å": {"Rh1–Rh(s)": [2.56, 2.65, 2.72], "C7–Rh(s)": [2.11], "C10–Rh(s)": [2.1], "C18–Rh(s)": [2.11], "C21–Rh(s)": [2.42], "C23–Rh(s)": [2.22, 2.29], "H24–Rh(s)": [1.91]}, "own_bonds_Å": {"Rh1–C2": 2.17, "Rh1–C5": 2.29, "C2–C5": 1.41, "C5–C7": 1.47, "Rh1–C13": 2.21, "C10–C13": 1.48, "Rh1–C15": 2.13, "C13–C15": 1.42, "C18–C21": 1.44, "Rh1–H22": 1.93, "C21–C23": 1.43, "C23–H24": 1.15}, "bader_charge_e": -0.19, "bader_charges_e": {"Rh1": 0.28, "C2": -0.1, "C5": -0.05, "C7": -0.1, "C10": -0.1, "C13": -0.05, "C15": -0.1, "C18": -0.09, "C21": -0.09, "C23": -0.18}, "work_function_eV": {"clean": 5.42, "with_it": 4.43}, "d_band_centre_of_the_bonded_atoms_when_clean_eV": -1.77, "largest_move_of_a_slab_atom_Å": 0.28, "wavenumbers_cm-1": "62i 64 74 102 122 124 136 150 168 175 198 221 245 295 334 342 369 401 411 423 432 449 497 508 615 636 667 700 736 769 867 874 887 889 907 926 931 940 947 977 988 996 1007 1015 1050 1076 1157 1164 1183 1208 1211 1296 1348 1353 1385 1386 1400 1405 1460 1469 2388 2616 2888 2896 2935 2954 2975 2999 3001 3014 3019 3037 3050 3082 3087", "structure_Å": "Rh1 0.00 0.00 2.16; C2 -1.17 0.59 3.90; H3 -1.87 -0.20 4.21; H4 -0.49 0.93 4.68; C5 -1.58 1.49 2.89; H6 -1.06 2.45 2.82; C7 -2.90 1.43 2.24; H8 -3.43 2.38 2.36; H9 -3.52 0.60 2.61; C10 2.82 1.56 2.21; H11 3.04 2.62 2.36; H12 3.73 0.96 2.39; C13 1.69 1.11 3.06; H14 1.19 1.92 3.61; C15 1.60 -0.21 3.55; H16 2.33 -0.95 3.18; H17 1.20 -0.41 4.55; C18 -0.33 -3.62 2.17; H19 0.66 -3.62 2.64; H20 -0.90 -4.54 2.36; C21 -1.08 -2.39 2.27; H22 -0.64 -1.63 2.97; C23 -2.47 -2.28 1.95; H24 -3.02 -3.29 1.94; H25 -3.09 -1.56 2.50; Rh(s) -1.58 -1.13 0.27; Rh(s) 1.17 -1.06 0.04; Rh(s) -0.21 1.34 -0.01; Rh(s) -2.90 1.28 0.13; Rh(s) 2.49 1.28 0.15; Rh(s) -0.18 -3.45 0.07; Rh(s) -2.96 -3.43 0.04"}}, "notes": ["Whatever has over nine atoms other than H is in a wider cell than the rest. Each energy is taken against its own cell's clean slab.", "In r²SCAN+rVV10, RPBE the top lies below the reactants or the products, so the barrier is only the rise to the higher of those."], "doubts": ["Some of these results are doubtful; see the notes after them."], "notes_on_the_results": {"doubts": ["On PET-MAD the molecule broke as it landed in 8 of 64 tries, so it probably also has a faster way to split than this one."]}, "run_times": ["a search for a fragment's poses with the learned potential PET-MAD (125 atoms): 641 s on 16 vCPUs (AMD EPYC).", "a search for a step's saddles with the learned potential PET-MAD, 2 runs (125 atoms): 2,624 to 3,179 s each on 16 vCPUs (AMD EPYC, AMD EPYC 9755).", "rev-vdW-DF2 search for a saddle and its ends in our DFT code, with the learned potential PET-MAD choosing the steps, 3 runs (125 atoms): 1,800 to 22,030 s each on 16 vCPUs (AMD EPYC, AMD EPYC 9755).", "rev-vdW-DF2 relaxation of a slab in our DFT code (100 atoms): 59 s on 16 vCPUs (AMD EPYC).", "rev-vdW-DF2 single point on a slab in our DFT code, with a search for lower electronic states, 3 runs (100 to 125 atoms): 39 to 2,549 s each on 16 vCPUs (AMD EPYC, AMD EPYC 9755).", "r²SCAN+rVV10 single point on a slab in our DFT code, with a search for lower electronic states, 2 runs (100 to 125 atoms): 298 to 1,056 s each on 16 vCPUs (AMD EPYC, AMD EPYC 9755).", "optB88-vdW single point on a slab in our DFT code, with a search for lower electronic states, 2 runs (100 to 125 atoms): 86 to 218 s each on 16 vCPUs (AMD EPYC, Intel Xeon 6975P-C).", "RPBE single point on a slab in our DFT code, with a search for lower electronic states, 2 runs (100 to 125 atoms): 68 to 211 s each on 16 vCPUs (AMD EPYC, AMD EPYC 9755).", "searches for saddles and their ends with a learned potential, and not DFT (125 atoms): 39 s on one shared H100.", "rev-vdW-DF2 force constants of an adsorbate by finite differences in our DFT code, 5 runs (125 atoms): 2,379 to 2,818 s each on 16 vCPUs (AMD EPYC 9755)."]}